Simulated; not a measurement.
{"formula": "C5H6Cl2HgI2N2", "space_group": "P-1", "property": "band gap", "method": {"name": "HSE06, without phonons or spin–orbit coupling, but for the values that name the coupling", "program": "dft", "known_error": "In our tests on crystals of molecules or rare-gas atoms, HSE06's gap was 2 to 4.6 eV narrower than our G₀W₀'s and 3.8 narrower than one measured band gap, though 0.3 above one edge of absorption."}, "notes": ["The change that spin–orbit coupling makes to the gap is from HSE06 made self-consistent with it.", "Coordinates of k are in the reciprocal axes of the conventional cell."], "structure": {"cell": {"a": 6.959, "b": 8.599, "c": 11.004, "alpha": 66.56, "beta": 81.01, "gamma": 79.33}, "sites": [["Hg", "2i", 0.2407, 0.1464, 0.4935], ["C", "2i", 0.2105, 0.1233, 0.1808], ["C", "2i", 0.2536, 0.4325, 0.0694], ["C", "2i", 0.2608, 0.3168, 0.2896], ["C", "2i", 0.276, 0.558, 0.1099], ["C", "2i", 0.3091, 0.5739, 0.3278], ["N", "2i", 0.2447, 0.2848, 0.1814], ["N", "2i", 0.2806, 0.484, 0.2459], ["H", "2i", 0.0608, 0.134, 0.1575], ["H", "2i", 0.2011, 0.6881, 0.3084], ["H", "2i", 0.2317, 0.0246, 0.279], ["H", "2i", 0.2877, 0.4896, 0.4318], ["H", "2i", 0.3152, 0.091, 0.107], ["H", "2i", 0.4572, 0.6086, 0.3058], ["I", "2i", 0.2198, 0.1778, 0.7323], ["I", "2i", 0.2488, 0.7904, 0.5655], ["Cl", "2i", 0.2304, 0.4454, 0.9155], ["Cl", "2i", 0.2849, 0.7672, 0.0169]], "relaxed_in": "r²SCAN+rVV10", "starting_structure": "a measured one from the Crystallography Open Database"}, "values": {"band_gap_eV": 4.13, "gap_type": "indirect", "valence_top_at": "zone-boundary point k = (0.5, 0, 0.5)", "conduction_bottom_at": "zone-boundary point k = (0, 0, 0.5)", "least_direct_gap_eV": 4.2, "least_direct_gap_at": "zone-boundary point k = (0, 0, 0.5)", "band_gap_with_spin_orbit_eV": 3.96, "gap_type_with_spin_orbit": "direct, or nearly so", "least_direct_gap_with_spin_orbit_eV": 3.96}, "ground_state": {"method": "r²SCAN+rVV10", "program": "dft", "energy_above_hull_meV_per_atom": 312, "band_gap_eV": 3.38, "band_gap_with_spin_orbit_eV": 3.25, "magnetic_order": "none"}, "run_times": {"this_property": ["HSE06 single point with band energies, 2 runs (36 atoms): 53 s (8 k-points, bands at 2 k-points) and 55 s (12 k-points, bands at 7 k-points) on 16 vCPUs (Intel Xeon).", "HSE06+SOC single point with band energies (36 atoms, 8 k-points, bands at 2 k-points): 3.3 min on 32 vCPUs (Intel Xeon).", "Together these used 2.2 vCPU-hours."]}}